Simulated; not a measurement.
{"formula": "CoP", "space_group": "Pnma", "property": "the elastic constants, and the bulk, shear and Young's moduli, in HSE06+D3", "method": {"name": "small strains in HSE06, starting from the crystal as relaxed in HSE06+D3", "program": "dft", "run_in": "HSE06+D3", "in_general": "The crystal is relaxed in HSE06, with D3 dispersion if its ground state is in HSE06+D3 or has layers, chains or molecules, and strained slightly along each independent direction, in its magnetic order. Each cell's atoms are relaxed on a coarse k-mesh, and r²SCAN's change of stress on a fine one corrects for that, except in magnetic, correlated or nearly gapless insulators. The moduli are Hill's means at 0 K. The DFT code relaxes the crystal and each strained cell's atoms, and gives the stresses. Our own scripts combine them and fit the constants.", "caveats": ["Those differ slightly, which adds to the error of any difference between the runs, and can by itself fail a check."]}, "caution": "Some of these results are doubtful; see the notes after them.", "values": {"bulk_modulus_in_HSE06+D3_in_GPa": 229, "shear_modulus_in_HSE06+D3_in_GPa": 136, "Young's_modulus_in_HSE06+D3_in_GPa": 342}, "structure": {"cell": {"a": 4.961, "b": 3.166, "c": 5.421}, "sites": [["Co", "4c", 0.0001, 0.25, 0.199], ["P", "4c", 0.187, 0.25, 0.5791]], "relaxed_in": "HSE06+D3", "starting_structure": "a measured one from the Crystallography Open Database"}, "notes_on_the_results": {"notes": ["The DFT code strained the relaxed crystal in HSE06+D3. Its largest moment is 0.38 μB. Its stresses are corrected for a coarse k-mesh by runs of r²SCAN+rVV10. r²SCAN+rVV10 has next to no gap there, so a second coarse mesh checks that correction. HSE06 is poor for d metals. In a magnetic alloy or element, HSE06+D3 has several states of the d orbitals, and one of lower symmetry may lie below this one. In our tests in HSE06 one did in four of eight such metals, by 0.04 to 0.21 eV per atom.", "Elastic constants in GPa (atoms relaxed under strains of about 2%, x along a and y in the plane of a and b): C₁₁ = 446, C₁₂ = 150, C₁₃ = 116, C₂₂ = 374, C₂₃ = 175, C₃₃ = 364, C₄₄ = 125, C₅₅ = 176, C₆₆ = 149.", "A polycrystal, by Hill's mean: bulk modulus 229 GPa, shear modulus 136 GPa, Young's modulus 342 GPa, Poisson's ratio 0.25.", "With 250 k-points on the coarse mesh in place of 160, the bulk and shear moduli are 230 and 135 GPa, and single strains' stiffnesses move by up to 6%.", "Held at HSE06+D3's lattice and not its own, and with its atoms relaxed, r²SCAN+rVV10 gives a bulk modulus of 247 GPa and a shear modulus of 134 GPa."], "on_the_method": {"caveats": ["The DFT code strained the relaxed crystal in HSE06+D3. Its largest moment is 0.38 μB. Its stresses are corrected for a coarse k-mesh by runs of r²SCAN+rVV10.", "With 250 k-points on the coarse mesh in place of 160, the bulk and shear moduli are 230 and 135 GPa, and single strains' stiffnesses move by up to 6%.", "r²SCAN+rVV10 has next to no gap there, so a second coarse mesh checks that correction. HSE06 is poor for d metals. In a magnetic alloy or element, HSE06+D3 has several states of the d orbitals, and one of lower symmetry may lie below this one. In our tests in HSE06 one did in four of eight such metals, by 0.04 to 0.21 eV per atom."]}}, "run_times": {"this_calculation": ["r²SCAN+rVV10 relaxation in a fixed cell for the elastic constants, with its SCF unconverged, 7 runs (8 atoms, 3,822 k-points, spin-polarised, 2 steps): 5.1 to 33 min each on 16 vCPUs, summing to 96 min.", "r²SCAN+rVV10 relaxation in a fixed cell for the elastic constants, 11 runs (8 atoms, 3,822 k-points, spin-polarised): from 4.6 min (6 steps) to 27 min (7 steps) on 16 vCPUs, summing to 2.0 h.", "HSE06+D3 relaxation in a fixed cell for the elastic constants, 7 runs (8 atoms, 160 k-points, spin-polarised): from 2.8 min (3 steps) to 18 min (6 steps) on 16 vCPUs, summing to 52 min.", "r²SCAN+rVV10 single point for the elastic constants, 26 runs (8 atoms, spin-polarised): from 18 s (160 k-points) to 33 s (250 k-points) on 4 vCPUs (Intel Xeon), summing to 10 min.", "r²SCAN+rVV10 single point for the elastic constants, 12 runs (8 atoms, 3,822 k-points, spin-polarised): 53 s to 19 min each on 16 vCPUs, summing to 48 min.", "r²SCAN+rVV10 single point for the elastic constants, with its SCF unconverged, 2 runs (8 atoms, 3,822 k-points, spin-polarised): 6.0 to 6.5 min each on 16 vCPUs (AMD EPYC).", "HSE06+D3 single point for the elastic constants, 6 runs (8 atoms, 250 k-points, spin-polarised): 5.4 to 7.8 min each on 16 vCPUs, summing to 40 min.", "Together these used 99 vCPU-hours."]}}